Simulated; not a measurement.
{"formula": "SrAg2Sn2", "space_group": "I4/mmm", "property": "electron–phonon coupling and superconductivity", "method": {"name": "An attempt at harmonic phonons and their coupling to the electrons by linear response in PBEsol, with spin–orbit coupling", "program": "dft", "known_error": "In our tests on 11 heavy superconductors it gave 0.4 to 3.4 times the measured transition temperatures, and typically 0.8 times."}, "notes": ["The second relaxation has no spin–orbit coupling.", "It's in PBEsol since we don't run r²SCAN's linear response with spin–orbit coupling."], "values": {"electron_phonon_coupling_lambda": null, "superconducting_temperature_K": null}, "structure": {"cell": {"a": 4.697, "c": 11.631}, "sites": [["Sr", "2a", 0, 0, 0], ["Ag", "4d", 0, 0.5, 0.25], ["Sn", "4e", 0, 0, 0.3787]], "relaxed_in": "r²SCAN", "starting_structure": "a measured one from the Crystallography Open Database"}, "ground_state": {"method": "r²SCAN", "program": "dft", "energy_above_hull_meV_per_atom": 0, "magnetic_order": "none"}, "notes_on_the_results": {"notes": ["No value is given. In PBEsol it has an imaginary harmonic phonon, of 1.3i meV at Γ, which is small enough to be an error of the meshes or the functional. Over the two modes of that frequency, Ag has 57% of the atoms' mean square displacement and Sn 43%. That displacement is 100% in the plane of a and b. Of the mean square motion between Ag and its nearest neighbours (Sn), nearly all is across the bonds. The interpolated phonons have a larger imaginary one, of 2.4i meV, which may be a real instability or the interpolation's fault. There were 3 runs, in which the phonons' mesh, the k-points and the Fermi surface's mesh stood for supercells of the following widths. At 11, 34 and 91 Å, a calculated phonon was imaginary, at 1.8i meV. At 13, 39 and 105 Å, a calculated phonon was imaginary, at 1.5i meV. At 17, 35 and 105 Å, a calculated phonon was imaginary, at 1.3i meV. No larger mesh was tried, by our limits on a calculation's memory and time. For the linear response, the crystal was first relaxed again in PBEsol, where its volume is 3.1% smaller."]}, "run_times": {"this_property": ["PBEsol single point, 2 runs (5 atoms): 4 s (75 k-points) and 7 s (864 k-points) on 4 vCPUs (AMD EPYC).", "PBEsol relaxation (5 atoms, 288 k-points, 5 steps): 9 s on 4 vCPUs (AMD EPYC).", "PBEsol+SOC DFPT electron–phonon coupling with its ground state, Boltzmann resistivity and Eliashberg equations, completed despite an imaginary phonon, 3 runs (5 atoms): from 40 min (256 k-points, 32-point q-mesh, 6,912-point fine k- and q-mesh) to 86 min (432 k-points, 16-point q-mesh, 8,192-point fine k- and q-mesh) on 60 vCPUs (Intel Xeon), summing to 3.5 h.", "Together these used 212 vCPU-hours."]}}